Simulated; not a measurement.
{"material": "amorphous Zr₄₇Hf₂₉Y₁₉Ti₅ oxide", "family": "amorphous high-κ oxides", "design": {"base": "Zr", "second": "Hf", "second_percent": 29, "third": "Y", "third_percent": 19, "fourth": "Ti", "fourth_percent": 5, "nitrogen": 0}, "nominal_atomic_percent": {"Hf": 9.98, "O": 65.58, "Ti": 1.72, "Y": 6.54, "Zr": 16.18}, "method": "One cell of this glass, which learned potentials quenched from the melt and DFT then relaxed. One cell's values scatter about the glass's. Springs kept the hot anions from pairing. So fast a quench leaves more disorder than a real glass has, and the composition may really crystallise or unmix. VASP then calculated the cells in r²SCAN+rVV10 at one k-point, without spin. A cell counts as relaxed if no force is over 0.15 eV/Å. A learned potential proposes how the ions follow a strain or a field, and directions in which it slides are pinned. That can leave one cell's modulus a fifth too high. The moduli are Voigt's averages, an upper bound. Neighbours are counted within 1.32 times the cation's usual distance to its three nearest anions, and their means are over the cations. The mean bond length averages each kind of bond's median. The formation energy is from the elements' crystals and molecules, whose runs had their own cutoff and k-meshes, with no correction. The electrons' responses are plain r²SCAN's. The spectrum is of independent electrons on a finer mesh, with the empty bands raised by HSE06's shift. Tauc's line is fitted where α is 30,000 to 200,000 per cm, and no gap is given where it ends well below the cells' lowest transitions. The index is at 633 nm, from ε∞ in a finite field, with that spectrum's dispersion.", "check_against_measurements": {"summary": "Against measurements on dense films and bulk glasses of oxides and oxynitrides, this method's mean error, and its root-mean-square error in a change, were: density 1% low and 5% (45 cases); Young's modulus 18% low and 21% (29 cases); index 1% high and 3% (34 cases); dielectric constant κ 3% low and 37% (76 cases); Tauc gap 13% low and 23% (31 cases, and 1 with no value). Over amorphous materials of all sorts, they were 1% high and 2% for 50 bond lengths, and 1% high and 13% for 53 coordination numbers. No formation energy or thermal conductivity was compared.", "properties": {"density": {"bar": "met", "least_change_taken_as_resolved": "12%"}, "Young's modulus": {"bar": "missed, with an error in a change of 21% (23% among films), against a bar of 11% and 64% for predicting no change", "least_change_taken_as_resolved": "26%"}, "refractive index": {"bar": "missed, with an error in a change of 4.1% among films, against a bar of 3.5% and 19% for predicting no change", "least_change_taken_as_resolved": "7%"}, "dielectric constant κ": {"bar": "missed, with an error in a change of 37% (45% among films), against a bar of 15% and 90% for predicting no change", "least_change_taken_as_resolved": "57%"}, "Tauc gap": {"bar": "missed, with an error in a change of 23%, against a bar of 9% and 39% for predicting no change", "least_change_taken_as_resolved": "26%"}, "mean bond length": {"bar": "missed, with an error in a change of 2.7% among films, against a bar of 2% and 22% for predicting no change", "least_change_taken_as_resolved": "4%"}, "mean coordination number": {"bar": "missed, with an error in a change of 13% (15% among films), against a bar of 10% and 69% for predicting no change", "least_change_taken_as_resolved": "17%"}}}, "known_limit": "In the comparison with measurements, five of nine films with much La or Zr had a calculated κ of 1.6 to 1.8 times the measured one, though two of LaLuO₃ had a third too little. So a rise in κ that comes from adding either may not be real.", "atoms_in_the_cell": {"Hf": 10, "O": 65, "Ti": 2, "Y": 6, "Zr": 16}, "density_g_per_cm3": 6.513, "youngs_modulus_gpa": 128.946, "mean_coordination": 6.647, "mean_bond_length_angstrom": 2.144, "formation_energy_ev_per_atom": -3.7, "bulk_modulus_gpa": 117.047, "shear_modulus_gpa": 48.977, "failures": [], "structure_from_the_learned_potential": {"cubic_cell_side_angstrom": 10.796, "positions_angstrom": {"Hf": [[4.821, 1.831, 7.643], [1.942, 7.395, 0.133], [2.225, 0.336, 9.67], [10.672, 1.741, 4.135], [8.908, 10.031, 3.49], [5.859, 9.519, 3.815], [6.444, 2.289, 3.4], [9.37, 7.431, 5.615], [0.804, 7.916, 3.245], [7.803, 7.383, 9.063]], "O": [[9.729, 5.487, 6.456], [2.901, 5.149, 1.717], [2.318, 8.347, 4.655], [8.302, 9.082, 10.064], [6.4, 9.394, 8.39], [10.722, 6.352, 4.114], [5.785, 5.978, 1.786], [3.837, 0.315, 8.397], [8.427, 10.473, 7.287], [6.967, 2.431, 1.39], [10.657, 3.951, 8.364], [1.208, 2.421, 2.556], [2.991, 2.318, 6.512], [0.812, 0.087, 0.34], [7.382, 9.031, 2.385], [0.209, 8.199, 10.336], [10.414, 8.911, 4.605], [7.049, 5.449, 8.337], [7.798, 8.998, 4.962], [10.358, 2.253, 6.297], [10.091, 8.886, 2.182], [0.998, 5.944, 9.732], [2.776, 9.165, 10.227], [5.983, 7.131, 9.892], [1.409, 2.229, 9.686], [3.638, 0.879, 0.427], [2.24, 6.182, 6.25], [4.103, 3.231, 9.477], [5.996, 4.272, 10.617], [6.264, 0.857, 6.617], [2.865, 8.692, 7.212], [5.034, 4.052, 7.238], [8.834, 4.04, 10.494], [4.88, 8.341, 2.543], [0.646, 6.508, 1.618], [0.524, 4.107, 0.751], [5.289, 9.334, 0.228], [8.123, 6.571, 0.527], [8.367, 2.114, 8.238], [9.488, 0.341, 5.081], [0.03, 7.825, 7.02], [7.943, 6.292, 4.682], [2.692, 4.11, 4.097], [2.258, 8.514, 1.851], [3.496, 6.327, 9.944], [5.277, 8.916, 5.662], [4.42, 0.079, 3.122], [4.553, 5.827, 4.873], [6.062, 1.394, 9.418], [7.81, 3.803, 6.278], [0.029, 3.777, 4.342], [1.467, 0.666, 4.726], [9.791, 0.794, 2.478], [6.791, 4.302, 3.324], [4.98, 2.784, 4.698], [9.086, 0.666, 10.503], [2.143, 4.324, 7.786], [4.76, 6.763, 7.421], [9.436, 6.2, 8.989], [7.772, 7.679, 7.042], [4.576, 2.93, 2.181], [9.292, 4.71, 2.284], [8.43, 2.524, 4.222], [1.101, 0.345, 7.937], [7.045, 0.39, 3.807]], "Ti": [[6.948, 9.459, 6.638], [3.459, 7.594, 5.95]], "Y": [[6.416, 5.717, 6.156], [3.128, 1.837, 3.826], [2.251, 4.22, 10.204], [4.443, 8.588, 8.876], [1.088, 9.727, 6.2], [10.512, 2.053, 0.686]], "Zr": [[7.407, 4.586, 1.31], [10.028, 5.693, 0.161], [3.354, 4.397, 6.068], [8.684, 4.146, 8.222], [0.57, 5.908, 7.644], [7.721, 0.255, 9.134], [5.219, 2.348, 0.21], [5.083, 5.275, 9.066], [6.366, 7.803, 1.117], [8.308, 1.62, 6.216], [4.479, 4.866, 2.972], [8.936, 4.551, 4.405], [1.064, 2.411, 7.572], [10.011, 9.657, 0.352], [3.784, 9.821, 1.417], [1.035, 4.581, 2.731]]}}, "structure_relaxed_by_dft": {"cubic_cell_side_angstrom": 10.78, "positions_angstrom": {"Hf": [[4.75, 1.884, 7.717], [1.955, 7.361, 0.163], [2.195, 0.302, 9.657], [10.652, 1.745, 4.119], [8.921, 10.012, 3.515], [5.874, 9.559, 3.818], [6.426, 2.312, 3.408], [9.419, 7.384, 5.579], [0.811, 7.901, 3.237], [7.813, 7.302, 9.089]], "O": [[9.762, 5.443, 6.442], [2.9, 5.154, 1.674], [2.332, 8.303, 4.64], [8.251, 9.049, 10.02], [6.361, 9.389, 8.341], [10.673, 6.358, 4.133], [5.805, 6.01, 1.815], [3.816, 0.283, 8.413], [8.315, 10.445, 7.192], [6.955, 2.406, 1.433], [10.663, 3.913, 8.421], [1.21, 2.402, 2.532], [2.993, 2.302, 6.49], [0.76, 0.037, 0.317], [7.373, 9.158, 2.332], [0.152, 8.111, 10.411], [10.437, 8.91, 4.61], [7.052, 5.405, 8.343], [7.813, 8.908, 4.913], [10.323, 2.284, 6.277], [10.062, 8.838, 2.21], [1.026, 5.935, 9.731], [2.748, 9.129, 10.232], [5.974, 7.118, 9.896], [1.413, 2.194, 9.672], [3.597, 0.885, 0.436], [2.25, 6.173, 6.258], [4.103, 3.209, 9.455], [5.965, 4.268, 10.636], [6.204, 1.156, 6.613], [2.877, 8.671, 7.193], [5.004, 4.066, 7.236], [8.789, 4.038, 10.481], [4.897, 8.376, 2.547], [0.659, 6.481, 1.648], [0.514, 4.078, 0.718], [5.275, 9.342, 0.211], [8.123, 6.588, 0.503], [8.371, 2.081, 8.21], [9.509, 0.342, 5.087], [0.052, 7.807, 7.014], [7.936, 6.268, 4.697], [2.649, 4.154, 4.06], [2.266, 8.503, 1.874], [3.495, 6.333, 9.904], [5.306, 8.92, 5.646], [4.473, 0.156, 3.107], [4.535, 5.863, 4.87], [6.042, 1.373, 9.443], [7.806, 3.803, 6.247], [0.051, 3.771, 4.318], [1.477, 0.674, 4.709], [9.776, 0.777, 2.465], [6.795, 4.309, 3.314], [4.904, 3.026, 4.607], [9.035, 0.644, 10.474], [2.134, 4.296, 7.757], [4.8, 6.769, 7.412], [9.452, 6.153, 8.965], [7.813, 7.597, 7.05], [4.55, 2.93, 2.157], [9.299, 4.729, 2.263], [8.435, 2.532, 4.177], [1.079, 0.329, 7.919], [7.058, 0.439, 3.966]], "Ti": [[6.981, 9.247, 6.626], [3.47, 7.551, 5.932]], "Y": [[6.404, 5.645, 6.139], [3.105, 1.86, 3.788], [2.241, 4.183, 10.169], [4.424, 8.584, 8.859], [1.123, 9.709, 6.188], [10.468, 2.023, 0.652]], "Zr": [[7.406, 4.596, 1.304], [10.033, 5.69, 0.166], [3.347, 4.375, 6.028], [8.694, 4.099, 8.201], [0.581, 5.887, 7.651], [7.675, 0.244, 9.084], [5.204, 2.339, 0.239], [5.078, 5.283, 9.065], [6.371, 7.832, 1.115], [8.232, 1.606, 6.161], [4.483, 4.858, 2.989], [8.943, 4.549, 4.392], [1.042, 2.387, 7.547], [9.929, 9.617, 0.379], [3.782, 9.821, 1.418], [1.033, 4.56, 2.693]]}}, "run_times": ["melt and quench on the learned potential PET-MAD-S 1.6 (with VASP's single points, to correct its pressure), 6 runs (99 to 101 atoms): 4,647 to 5,883 s each on 4 vCPUs (AMD EPYC, Intel Xeon).", "r²SCAN+rVV10 relaxation in VASP, 6 runs (99 to 101 atoms): 387 to 1,672 s each on 16 vCPUs (AMD EPYC).", "r²SCAN response to a field in VASP, 4 runs (99 to 101 atoms): 1,125 to 1,532 s each on 16 vCPUs (AMD EPYC, Intel Xeon).", "r²SCAN+rVV10 force constants in VASP, 4 runs (99 to 101 atoms): 576 to 1,361 s each on 16 vCPUs (AMD EPYC, Intel Xeon).", "r²SCAN+rVV10 elastic constants in VASP, 6 runs (99 to 101 atoms): 805 to 1,313 s each on 16 vCPUs (AMD EPYC, Intel Xeon).", "HSE06 levels in VASP, 4 runs (99 to 101 atoms): 236 to 423 s each on 16 vCPUs (AMD EPYC, Intel Xeon).", "r²SCAN optical spectrum in VASP, 4 runs (99 to 101 atoms): 1,085 to 1,341 s each on 16 vCPUs (AMD EPYC)."]}